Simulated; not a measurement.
{"material": "Al₀.₆₈₇₅Ga₀.₃₁₂₅As₀.₆₈₇₅P₀.₃₁₂₅/Zn₀.₈₁₂₅Mg₀.₁₈₇₅S₀.₂₅Se₀.₇₅ on GaAs(110)", "family": "junctions between semiconductors of different families", "design": {"substrate": "GaAs", "face": "110", "first": "Al0.6875Ga0.3125As0.6875P0.3125", "second": "Zn0.8125Mg0.1875S0.25Se0.75"}, "junction": "Al₀.₆₈₇₅Ga₀.₃₁₂₅As₀.₆₈₇₅P₀.₃₁₂₅/Zn₀.₈₁₂₅Mg₀.₁₈₇₅S₀.₂₅Se₀.₇₅ on GaAs(110)", "substrate": "GaAs", "face": "110", "method": "VASP. Each layer is strained to the substrate's lattice and relaxed in r²SCAN+rVV10. Its band edges are HSE06's, plus the shift that spin–orbit coupling gives the valence edge in r²SCAN. A superlattice of the two, relaxed in r²SCAN, lines them up. An alloy's conduction edge is the centre of its lowest unfolded valley. Its valence edge comes from the centre of its cell's three top levels, split again by the standard three-band formula, with its parents' calculated splitting under this strain and the cell's own strength of spin–orbit coupling.", "check_against_measurements": {"summary": "Against 14 measured junctions between families, the barrier for holes missed by 0.38 eV on average and by up to 0.75. Ten have germanium or its tin alloy as one side, six of them from one laboratory, and all ten steps came out too large in size. Only two join a III–V to a II–VI, and both came out about 0.2 eV too small. The other two, with silicon and copper chloride, came out 0.6 eV too small, and silicon-rich layers were left out of these rules after that was seen. Ten were measured on (001), where the offset depends on the interface's make-up, and all were calculated on (110). Barriers for electrons missed by 0.34 on average, their changes were no better than predicting none, and the gaps weren't scored.", "properties": {"barrier for holes": {"bar": "missed, with values 0.38 eV off on average against a bar of 0.34, though its error in a change is 0.17 where predicting no change has 0.49", "least_change_taken_as_resolved": "0.65 eV"}}, "failed": {"barrier for electrons": "an error in a change of 0.34 eV, against a bar of 0.17 and 0.33 for predicting no change"}}, "limits": "The atoms are at rest and the interfaces abrupt. Each layer is taken as coherent and uniform, whether or not it could be grown so. This method's gaps are mostly too small, by up to about 0.3 eV in cubic III–V compounds, 0.5 in cubic II–VI ones and 0.9 in ZnO, so it can close a narrow gap that is really open. Real interfaces between families mix and dope each other, which is left out. Against the centre of the top levels in cells of 256 atoms, in r²SCAN without spin–orbit coupling, an alloy's valence edge was mostly within 0.04 eV, but up to 0.12 too low in alloys of very unlike anions, whose highest, partly localised level lay up to 0.18 above it. The small cell also mixes the valleys, so the conduction edge can lie 0.3 eV above the cell's lowest level, and is then uncertain by about 0.1.", "definition": "A barrier is the step in energy that a carrier meets in passing from the first layer into the second, as the mean of the superlattice's two interfaces. For electrons it is the second layer's conduction edge less the first's, and for holes the first layer's valence edge less the second's.", "barriers_eV": {"HSE06": {"electrons": -0.219, "holes": 0.926}, "HSE06 with spin–orbit coupling": {"electrons": -0.219, "holes": 0.886}}, "alignment_as_calculated": "of type II, with electrons in the second layer and holes in the first, whose edges lie 1.74 eV apart, though its smaller barrier is near enough to zero for the method's error to change the type", "first_layer": {"material": "Al0.6875Ga0.3125As0.6875P0.3125", "cell": "one special quasirandom structure of 32 atoms", "unstrained_a_by_Vegards_law_A": 5.596, "mean_strain_in_plane_percent": 0.98, "strain_along_growth_axis_percent": -0.54, "mean_tensile_stress_in_plane_GPa": 1.7, "mean_bond_lengths_A": {"Al–As": 2.455, "Al–P": 2.391, "Ga–As": 2.456, "Ga–P": 2.39}, "band_gap_eV": {"HSE06": 2.015, "HSE06 with spin–orbit coupling": 1.962}, "HSE06_valleys_above_conduction_edge_eV": {"X": [0.0, 0.01, 0.02], "Δ": [0.1, 0.11, 0.11], "L": [0.47, 0.46, 0.61, 0.58], "Γ": [0.5]}, "splitting_of_top_two_valence_bands_from_its_parents_under_this_strain_eV": 0.084, "small_cells_own_highest_level_above_the_valence_edge_eV": 0.019, "structure_before_relaxing": {"cell_A": [[7.992, 0.0, 0.0], [0.0, 11.302, 0.0], [0.0, 0.0, 7.868]], "symbols": ["Al", "As", "Al", "As", "Ga", "As", "Al", "As", "Al", "As", "Ga", "As", "Al", "As", "Al", "As", "Al", "P", "Al", "P", "Al", "As", "Al", "P", "Al", "P", "Ga", "P", "Ga", "As", "Ga", "As"], "positions_A": [[0.0, 0.0, 0.983], [0.0, 1.413, 2.95], [1.998, 2.826, 2.95], [1.998, 4.238, 0.983], [0.0, 0.0, 4.917], [0.0, 1.413, 6.884], [1.998, 2.826, 6.884], [1.998, 4.238, 4.917], [0.0, 5.651, 0.983], [0.0, 7.064, 2.95], [1.998, 8.476, 2.95], [1.998, 9.889, 0.983], [0.0, 5.651, 4.917], [0.0, 7.064, 6.884], [1.998, 8.476, 6.884], [1.998, 9.889, 4.917], [3.996, 0.0, 0.983], [3.996, 1.413, 2.95], [5.994, 2.826, 2.95], [5.994, 4.238, 0.983], [3.996, 0.0, 4.917], [3.996, 1.413, 6.884], [5.994, 2.826, 6.884], [5.994, 4.238, 4.917], [3.996, 5.651, 0.983], [3.996, 7.064, 2.95], [5.994, 8.476, 2.95], [5.994, 9.889, 0.983], [3.996, 5.651, 4.917], [3.996, 7.064, 6.884], [5.994, 8.476, 6.884], [5.994, 9.889, 4.917]]}, "structure_after_relaxing": {"cell_A": [[7.992, 0.0, 0.0], [0.0, 11.302, 0.0], [0.0, 0.0, 7.871]], "symbols": ["Al", "As", "Al", "As", "Ga", "As", "Al", "As", "Al", "As", "Ga", "As", "Al", "As", "Al", "As", "Al", "P", "Al", "P", "Al", "As", "Al", "P", "Al", "P", "Ga", "P", "Ga", "As", "Ga", "As"], "positions_A": [[-0.052, -0.049, 0.996], [-0.021, 1.435, 2.94], [2.044, 2.775, 2.944], [2.011, 4.251, 0.998], [-0.007, -0.008, 4.908], [-0.023, 1.429, 6.899], [2.009, 2.82, 6.893], [2.011, 4.248, 4.903], [-0.049, 5.602, 0.992], [-0.02, 7.057, 2.946], [2.042, 8.416, 2.951], [2.014, 9.896, 0.996], [-0.055, 5.613, 4.911], [-0.022, 7.057, 6.893], [2.001, 8.459, 6.889], [2.017, 9.894, 4.908], [4.047, -0.001, 1.027], [4.022, 1.431, 2.94], [5.952, 2.856, 2.954], [5.979, 4.241, 0.999], [4.004, 0.046, 4.874], [4.02, 1.426, 6.897], [5.982, 2.9, 6.884], [5.978, 4.244, 4.904], [4.043, 5.644, 1.026], [4.02, 7.058, 2.942], [5.953, 8.468, 2.914], [5.978, 9.89, 1.001], [4.048, 5.663, 4.875], [4.013, 7.058, 6.896], [5.984, 8.513, 6.928], [5.976, 9.897, 4.906]]}}, "second_layer": {"material": "Zn0.8125Mg0.1875S0.25Se0.75", "cell": "one special quasirandom structure of 32 atoms", "unstrained_a_by_Vegards_law_A": 5.631, "mean_strain_in_plane_percent": 0.36, "strain_along_growth_axis_percent": -0.27, "mean_tensile_stress_in_plane_GPa": 0.5, "mean_bond_lengths_A": {"Mg–S": 2.443, "Mg–Se": 2.537, "Zn–S": 2.36, "Zn–Se": 2.45}, "band_gap_eV": {"HSE06": 2.722, "HSE06 with spin–orbit coupling": 2.629}, "HSE06_valleys_above_conduction_edge_eV": {"Γ": [0.0], "X": [1.22, 1.22, 1.18], "L": [1.26, 1.26, 1.28, 1.29], "Δ": [1.35, 1.35, 1.33]}, "splitting_of_top_two_valence_bands_from_its_parents_under_this_strain_eV": 0.025, "small_cells_own_highest_level_above_the_valence_edge_eV": 0.01, "structure_before_relaxing": {"cell_A": [[7.992, 0.0, 0.0], [0.0, 11.302, 0.0], [0.0, 0.0, 7.947]], "symbols": ["Zn", "S", "Zn", "Se", "Zn", "Se", "Mg", "Se", "Zn", "S", "Mg", "Se", "Zn", "Se", "Mg", "S", "Zn", "S", "Zn", "Se", "Zn", "Se", "Zn", "Se", "Zn", "Se", "Zn", "Se", "Zn", "Se", "Zn", "Se"], "positions_A": [[0.0, 0.0, 0.993], [0.0, 1.413, 2.98], [1.998, 2.826, 2.98], [1.998, 4.238, 0.993], [0.0, 0.0, 4.967], [0.0, 1.413, 6.953], [1.998, 2.826, 6.953], [1.998, 4.238, 4.967], [0.0, 5.651, 0.993], [0.0, 7.064, 2.98], [1.998, 8.476, 2.98], [1.998, 9.889, 0.993], [0.0, 5.651, 4.967], [0.0, 7.064, 6.953], [1.998, 8.476, 6.953], [1.998, 9.889, 4.967], [3.996, 0.0, 0.993], [3.996, 1.413, 2.98], [5.994, 2.826, 2.98], [5.994, 4.238, 0.993], [3.996, 0.0, 4.967], [3.996, 1.413, 6.953], [5.994, 2.826, 6.953], [5.994, 4.238, 4.967], [3.996, 5.651, 0.993], [3.996, 7.064, 2.98], [5.994, 8.476, 2.98], [5.994, 9.889, 0.993], [3.996, 5.651, 4.967], [3.996, 7.064, 6.953], [5.994, 8.476, 6.953], [5.994, 9.889, 4.967]]}, "structure_after_relaxing": {"cell_A": [[7.992, 0.0, 0.0], [0.0, 11.302, 0.0], [0.0, 0.0, 7.942]], "symbols": ["Zn", "S", "Zn", "Se", "Zn", "Se", "Mg", "Se", "Zn", "S", "Mg", "Se", "Zn", "Se", "Mg", "S", "Zn", "S", "Zn", "Se", "Zn", "Se", "Zn", "Se", "Zn", "Se", "Zn", "Se", "Zn", "Se", "Zn", "Se"], "positions_A": [[-0.027, 0.063, 1.064], [0.004, 1.419, 2.984], [2.004, 2.719, 2.989], [1.983, 4.284, 1.1], [0.029, 0.021, 4.881], [-0.043, 1.361, 6.935], [1.998, 2.85, 6.975], [1.983, 4.27, 4.887], [-0.037, 5.676, 1.078], [-0.065, 7.039, 2.99], [1.919, 8.479, 3.032], [1.994, 10.004, 1.016], [-0.038, 5.661, 4.889], [-0.035, 7.022, 6.944], [1.998, 8.567, 6.868], [1.991, 10.026, 4.915], [4.026, 0.055, 1.074], [3.999, 1.418, 2.988], [5.999, 2.701, 2.983], [6.003, 4.186, 1.024], [3.968, 0.009, 4.879], [4.051, 1.362, 6.938], [6.009, 2.813, 6.943], [6.004, 4.184, 4.93], [4.025, 5.629, 1.012], [4.037, 7.055, 2.986], [6.043, 8.424, 2.983], [6.003, 9.895, 1.027], [4.027, 5.609, 4.942], [4.04, 7.03, 6.939], [6.006, 8.495, 6.944], [6.003, 9.904, 4.929]]}}, "superlattice_before_relaxing": {"cell_A": [[7.992, 0.0, 0.0], [0.0, 11.302, 0.0], [0.0, 0.0, 31.625]], "symbols": ["Al", "As", "Al", "As", "Ga", "As", "Al", "As", "Al", "As", "Ga", "As", "Al", "As", "Al", "As", "Al", "P", "Al", "P", "Al", "As", "Al", "P", "Al", "P", "Ga", "P", "Ga", "As", "Ga", "As", "Al", "As", "Al", "As", "Ga", "As", "Al", "As", "Al", "As", "Ga", "As", "Al", "As", "Al", "As", "Al", "P", "Al", "P", "Al", "As", "Al", "P", "Al", "P", "Ga", "P", "Ga", "As", "Ga", "As", "Zn", "S", "Zn", "Se", "Zn", "Se", "Mg", "Se", "Zn", "S", "Mg", "Se", "Zn", "Se", "Mg", "S", "Zn", "S", "Zn", "Se", "Zn", "Se", "Zn", "Se", "Zn", "Se", "Zn", "Se", "Zn", "Se", "Zn", "Se", "Zn", "S", "Zn", "Se", "Zn", "Se", "Mg", "Se", "Zn", "S", "Mg", "Se", "Zn", "Se", "Mg", "S", "Zn", "S", "Zn", "Se", "Zn", "Se", "Zn", "Se", "Zn", "Se", "Zn", "Se", "Zn", "Se", "Zn", "Se"], "positions_A": [[7.94, 11.253, 0.996], [7.971, 1.435, 2.94], [2.044, 2.775, 2.944], [2.011, 4.251, 0.998], [7.985, 11.294, 4.908], [7.969, 1.429, 6.899], [2.009, 2.82, 6.893], [2.011, 4.248, 4.903], [7.943, 5.602, 0.992], [7.971, 7.057, 2.946], [2.042, 8.416, 2.951], [2.014, 9.896, 0.996], [7.937, 5.613, 4.911], [7.97, 7.057, 6.893], [2.001, 8.459, 6.889], [2.017, 9.894, 4.908], [4.047, 11.301, 1.027], [4.022, 1.431, 2.94], [5.952, 2.856, 2.954], [5.979, 4.241, 0.999], [4.004, 0.046, 4.874], [4.02, 1.426, 6.897], [5.982, 2.9, 6.884], [5.978, 4.244, 4.904], [4.043, 5.644, 1.026], [4.02, 7.058, 2.942], [5.953, 8.468, 2.914], [5.978, 9.89, 1.001], [4.048, 5.663, 4.875], [4.013, 7.058, 6.896], [5.984, 8.513, 6.928], [5.976, 9.897, 4.906], [7.94, 11.253, 8.867], [7.971, 1.435, 10.811], [2.044, 2.775, 10.815], [2.011, 4.251, 8.869], [7.985, 11.294, 12.779], [7.969, 1.429, 14.77], [2.009, 2.82, 14.764], [2.011, 4.248, 12.774], [7.943, 5.602, 8.863], [7.971, 7.057, 10.817], [2.042, 8.416, 10.822], [2.014, 9.896, 8.867], [7.937, 5.613, 12.782], [7.97, 7.057, 14.764], [2.001, 8.459, 14.76], [2.017, 9.894, 12.779], [4.047, 11.301, 8.898], [4.022, 1.431, 10.811], [5.952, 2.856, 10.825], [5.979, 4.241, 8.87], [4.004, 0.046, 12.745], [4.02, 1.426, 14.768], [5.982, 2.9, 14.755], [5.978, 4.244, 12.775], [4.043, 5.644, 8.897], [4.02, 7.058, 10.813], [5.953, 8.468, 10.785], [5.978, 9.89, 8.872], [4.048, 5.663, 12.746], [4.013, 7.058, 14.767], [5.984, 8.513, 14.799], [5.976, 9.897, 12.777], [7.964, 0.063, 16.806], [0.004, 1.419, 18.726], [2.004, 2.719, 18.73], [1.983, 4.284, 16.842], [0.029, 0.021, 20.623], [7.949, 1.361, 22.677], [1.998, 2.85, 22.717], [1.983, 4.27, 20.629], [7.955, 5.676, 16.82], [7.926, 7.039, 18.732], [1.919, 8.479, 18.774], [1.994, 10.004, 16.758], [7.953, 5.661, 20.631], [7.957, 7.022, 22.686], [1.998, 8.567, 22.61], [1.991, 10.026, 20.657], [4.026, 0.055, 16.816], [3.999, 1.418, 18.73], [5.999, 2.701, 18.725], [6.003, 4.186, 16.765], [3.968, 0.009, 20.621], [4.051, 1.362, 22.68], [6.009, 2.813, 22.685], [6.004, 4.184, 20.672], [4.025, 5.629, 16.754], [4.037, 7.055, 18.728], [6.043, 8.424, 18.725], [6.003, 9.895, 16.769], [4.027, 5.609, 20.684], [4.04, 7.03, 22.681], [6.006, 8.495, 22.686], [6.003, 9.904, 20.671], [7.964, 0.063, 24.747], [0.004, 1.419, 26.668], [2.004, 2.719, 26.672], [1.983, 4.284, 24.784], [0.029, 0.021, 28.564], [7.949, 1.361, 30.619], [1.998, 2.85, 30.659], [1.983, 4.27, 28.571], [7.955, 5.676, 24.762], [7.926, 7.039, 26.674], [1.919, 8.479, 26.716], [1.994, 10.004, 24.7], [7.953, 5.661, 28.572], [7.957, 7.022, 30.628], [1.998, 8.567, 30.551], [1.991, 10.026, 28.598], [4.026, 0.055, 24.758], [3.999, 1.418, 26.672], [5.999, 2.701, 26.667], [6.003, 4.186, 24.707], [3.968, 0.009, 28.563], [4.051, 1.362, 30.622], [6.009, 2.813, 30.627], [6.004, 4.184, 28.614], [4.025, 5.629, 24.696], [4.037, 7.055, 26.67], [6.043, 8.424, 26.667], [6.003, 9.895, 24.711], [4.027, 5.609, 28.626], [4.04, 7.03, 30.623], [6.006, 8.495, 30.628], [6.003, 9.904, 28.612]]}, "superlattice_after_relaxing": {"cell_A": [[7.992, 0.0, 0.0], [0.0, 11.302, 0.0], [0.0, 0.0, 31.625]], "symbols": ["Al", "As", "Al", "As", "Ga", "As", "Al", "As", "Al", "As", "Ga", "As", "Al", "As", "Al", "As", "Al", "P", "Al", "P", "Al", "As", "Al", "P", "Al", "P", "Ga", "P", "Ga", "As", "Ga", "As", "Al", "As", "Al", "As", "Ga", "As", "Al", "As", "Al", "As", "Ga", "As", "Al", "As", "Al", "As", "Al", "P", "Al", "P", "Al", "As", "Al", "P", "Al", "P", "Ga", "P", "Ga", "As", "Ga", "As", "Zn", "S", "Zn", "Se", "Zn", "Se", "Mg", "Se", "Zn", "S", "Mg", "Se", "Zn", "Se", "Mg", "S", "Zn", "S", "Zn", "Se", "Zn", "Se", "Zn", "Se", "Zn", "Se", "Zn", "Se", "Zn", "Se", "Zn", "Se", "Zn", "S", "Zn", "Se", "Zn", "Se", "Mg", "Se", "Zn", "S", "Mg", "Se", "Zn", "Se", "Mg", "S", "Zn", "S", "Zn", "Se", "Zn", "Se", "Zn", "Se", "Zn", "Se", "Zn", "Se", "Zn", "Se", "Zn", "Se"], "positions_A": [[7.943, 11.256, 1.064], [7.971, 1.532, 2.928], [2.045, 2.88, 2.948], [2.019, 4.343, 1.013], [7.989, 11.382, 4.9], [7.97, 1.51, 6.899], [2.007, 2.901, 6.91], [2.009, 4.324, 4.925], [7.948, 5.629, 1.017], [7.97, 7.142, 2.928], [2.045, 8.505, 2.959], [2.02, 9.972, 1.019], [7.941, 5.695, 4.903], [7.97, 7.138, 6.891], [1.999, 8.543, 6.899], [2.017, 9.975, 4.922], [4.047, 11.317, 1.09], [4.024, 1.526, 2.936], [5.954, 2.947, 2.982], [5.978, 4.303, 1.033], [3.999, 0.132, 4.872], [4.018, 1.509, 6.899], [5.984, 2.979, 6.895], [5.981, 4.329, 4.926], [4.044, 5.684, 1.073], [4.022, 7.143, 2.947], [5.952, 8.548, 2.943], [5.976, 9.935, 1.025], [4.044, 5.737, 4.878], [4.01, 7.141, 6.894], [5.984, 8.594, 6.934], [5.976, 9.987, 4.921], [7.939, 11.336, 8.865], [7.967, 1.512, 10.812], [2.043, 2.85, 10.826], [2.009, 4.331, 8.886], [7.99, 11.372, 12.785], [7.978, 1.501, 14.763], [2.001, 2.868, 14.727], [2.013, 4.334, 12.78], [7.942, 5.684, 8.865], [7.968, 7.136, 10.823], [2.04, 8.492, 10.82], [2.012, 9.98, 8.875], [7.944, 5.695, 12.796], [7.996, 7.1, 14.802], [1.997, 8.517, 14.726], [2.019, 9.974, 12.776], [4.046, 11.383, 8.898], [4.023, 1.509, 10.813], [5.952, 2.938, 10.822], [5.979, 4.323, 8.873], [3.996, 0.133, 12.756], [4.007, 1.496, 14.776], [5.988, 2.902, 14.66], [5.976, 4.338, 12.765], [4.042, 5.723, 8.891], [4.019, 7.14, 10.8], [5.952, 8.552, 10.784], [5.977, 9.975, 8.875], [4.041, 5.754, 12.736], [3.989, 7.102, 14.773], [5.992, 8.482, 14.706], [5.973, 9.981, 12.78], [7.966, 0.091, 16.714], [0.01, 1.325, 18.732], [2.005, 2.62, 18.697], [1.981, 4.179, 16.778], [0.028, -0.065, 20.627], [7.951, 1.273, 22.682], [2.001, 2.754, 22.669], [1.986, 4.187, 20.589], [7.972, 5.689, 16.763], [7.935, 6.96, 18.748], [1.92, 8.398, 18.756], [1.991, 9.924, 16.712], [7.955, 5.581, 20.635], [7.966, 6.943, 22.69], [2.004, 8.495, 22.606], [1.993, 9.937, 20.64], [4.026, 0.068, 16.725], [3.995, 1.323, 18.731], [6.0, 2.599, 18.707], [6.006, 4.155, 16.762], [3.972, -0.078, 20.618], [4.052, 1.271, 22.681], [6.009, 2.726, 22.675], [6.005, 4.098, 20.656], [4.008, 5.622, 16.676], [4.03, 6.969, 18.725], [6.044, 8.338, 18.706], [6.007, 9.87, 16.777], [4.03, 5.534, 20.684], [4.037, 6.946, 22.691], [6.008, 8.408, 22.681], [6.005, 9.814, 20.662], [7.965, -0.02, 24.758], [0.006, 1.339, 26.674], [2.006, 2.644, 26.652], [1.986, 4.185, 24.747], [0.019, -0.063, 28.561], [7.908, 1.288, 30.635], [1.997, 2.763, 30.662], [1.979, 4.174, 28.562], [7.961, 5.588, 24.755], [7.934, 6.95, 26.67], [1.921, 8.396, 26.715], [1.994, 9.916, 24.701], [7.94, 5.561, 28.556], [7.921, 6.981, 30.588], [2.001, 8.51, 30.572], [1.987, 9.944, 28.595], [4.027, -0.033, 24.762], [3.997, 1.332, 26.677], [5.997, 2.617, 26.678], [6.005, 4.098, 24.71], [3.976, -0.09, 28.554], [4.076, 1.29, 30.625], [5.991, 2.874, 30.81], [6.005, 4.071, 28.649], [4.023, 5.54, 24.706], [4.034, 6.962, 26.69], [6.046, 8.332, 26.671], [6.005, 9.806, 24.714], [4.036, 5.502, 28.64], [4.067, 6.985, 30.624], [5.993, 8.564, 30.763], [6.006, 9.812, 28.617]]}, "run_times": ["r²SCAN+rVV10 relaxation of a strained layer in VASP, 2 runs (32 atoms): 738 to 5,734 s each on 16 vCPUs (AMD EPYC, Intel Xeon).", "r²SCAN and HSE06 levels of a strained layer in VASP, 2 runs (32 atoms): 613 to 1,426 s each on 16 vCPUs (AMD EPYC).", "r²SCAN levels of a strained layer, without and with spin–orbit coupling, in VASP, 2 runs (32 atoms): 536 to 572 s each on 16 vCPUs (AMD EPYC).", "r²SCAN relaxation of the superlattice in VASP (128 atoms): 3,004 s on 60 vCPUs (AMD EPYC)."]}